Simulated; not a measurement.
{"formula": "La2YAu", "space_group": "Imm2", "property": "Bader charges", "method": {"name": "r²SCAN, with Bader's analysis of the density", "program": "our DFT code", "known_error": "In our tests on over 100 crystals, our DFT code's and VASP's mean charges of an element differed by 0.01 e in the median, and by about 0.3 e at most, in perchlorates, where our DFT code's match a calculation with all the electrons."}, "notes": ["Sites are numbered by element in the order of the structure's list, and are given only where an element's atoms differ by 0.05 e or more.", "A Bader charge is not an oxidation state: in a salt it's usually smaller, and in an alloy it also counts how the atoms share the space.", "Our own script averages the atoms' charges, and gives any maximum of the density on a bond between two like atoms of a non-metal or metalloid to those atoms.", "Electrons between the atoms, as in an electride, count as an atom's unless the density has a maximum there.", "The values leave out spin–orbit coupling."], "structure": {"cell": {"a": 3.82, "b": 5.564, "c": 11.737}, "sites": [["La", "2a", 0, 0, 0], ["La", "2b", 0, 0.5, 0.2032], ["Y", "2a", 0, 0, 0.409], ["Au", "2b", 0, 0.5, 0.7193]], "relaxed_in": "r²SCAN", "starting_structure": "a calculated one from the Alexandria database"}, "values": {"mean_charges_e": {"La": 0.65, "Y": 0.77, "Au": -2.06}, "charges_of_unlike_sites_e": {"La1": 0.47, "La2": 0.82}, "mean_basin_volumes_Å3": {"La": 31.4, "Y": 25.3, "Au": 36.7}}, "ground_state": {"method": "r²SCAN", "program": "our DFT code", "energy_above_hull_meV_per_atom": 101, "magnetic_order": "none"}, "notes_on_the_results": {"notes": ["The remaining notes are on the crystal's structure and ground state.", "The crystal's relaxation began in space group Cm with 4 atoms in the primitive cell, and ended within 0.03 Å of the higher symmetry of space group Imm2."]}, "run_times": {"this_property": ["Our DFT code, r²SCAN single point with Bader charges (4 atoms, 1,728 k-points): 86 s on 4 vCPUs (Intel Xeon)."]}}